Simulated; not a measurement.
{"formula": "CaFe2I8", "space_group": "C2/m", "property": "magnetic ground state among collinear orders", "method": {"name": "r²SCAN+U+rVV10 (U = 2.5 eV on Fe)", "program": "dft", "known_error": "On oxides and halides with a U in our tests, it told rightly whether a magnet has a net moment or is an antiferromagnet in 158 of 184, missed measured ordered moments by 0.3 μB on average, and gave an order to 10 of 11 that really have none. Its competing phases and elements may have used any of our builds. Put on one zero, their energies agreed within 0.13 meV per atom in nine of ten, but about one magnetic run in fifty ended in another state."}, "notes": ["The moments are spins alone, and a site's is that within a sphere whose radius is about 0.4 of its atom's shortest bond.", "A label such as I1 counts that element's sites, in the structure's order.", "The values with spin–orbit coupling rest on a further run, with no atom moved and the spins started along c. All the others leave it out.", "In our tests on five chlorides and bromides, the gap in r²SCAN with a U was up to 1.5 eV too narrow.", "With spin–orbit coupling a gap in r²SCAN+U+rVV10 is usually too narrow, so it needn't be nearer the real one than the gap without."], "caution": "Some of these results are doubtful; see the notes after them.", "values": {"magnetic_order": "antiferromagnetic", "kind_of_order_is_decided_in_this_method": true, "net_moment_μB_per_formula_unit": 0.0, "site_moments_μB": {"Fe": [3.81, -3.81], "I1": [0.11, -0.11], "I2": [0.15, -0.15], "I3": [0.11, -0.11]}, "with_spin_orbit": {"sizes_of_spin_moments_μB": {"Fe": 3.79, "I": 0.11}}, "without_it_on_the_same_k_points": {"sizes_of_spin_moments_μB": {"Fe": 3.81, "I": 0.12}}, "list_of_orders": [{"order": "the ground state's order (spins opposed in all of the Fe–Fe pairs at 5.20 Å, none at 5.43 Å and none at 7.03 Å)", "energy_meV_per_magnetic_atom": -22}, {"order": "spins opposed in all of the Fe–Fe pairs at 5.20 Å, all at 5.43 Å and none at 7.03 Å", "energy_meV_per_magnetic_atom": -20}, {"order": "spins opposed in half of the Fe–Fe pairs at 5.20 Å, all at 5.43 Å and none at 7.03 Å", "energy_meV_per_magnetic_atom": -17.9}, {"order": "spins opposed in none of the Fe–Fe pairs at 5.20 Å, all at 5.43 Å and all at 7.03 Å", "energy_meV_per_magnetic_atom": -17.1}, {"order": "parallel spins", "energy_meV_per_magnetic_atom": 0}]}, "structure": {"cell": {"a": 14.967, "b": 8.556, "c": 7.015, "beta": 93.49}, "sites": [["Ca", "2a", 0, 0, 0], ["Fe", "4i", 0.1756, 0, 0.6275], ["I", "4i", 0.1777, 0, 0.2609], ["I", "4i", 0.3352, 0, 0.7579], ["I", "8j", 0.0894, 0.2424, 0.7423]], "relaxed_in": "r²SCAN+U+rVV10 (U = 2.5 eV on Fe)", "starting_structure": "a calculated one from the Alexandria database"}, "ground_state": {"method": "r²SCAN+U+rVV10", "program": "dft", "energy_above_hull_meV_per_atom": 84}, "notes_on_the_results": {"notes": ["By their coarse meshes of k-points, the list's energies can be several meV off.", "The crystal's relaxation moved far from the starting structure.", "Spins are opposed in all of the Fe–Fe pairs at 5.19 Å and in none at 5.45 Å. The spins form alternating (010) layers, 4.3 Å apart.", "This is the lowest state found from 18 collinear starts. The list's distances and energies, per Fe, are from rougher runs with fewer k-points, on the structure relaxed from parallel spins. With the two compared states relaxed and with the full k-points, this state lies 23 meV per Fe below parallel spins. The list leaves out further states, from −14.9 up.", "The ground state's band edges weren't searched for again with spin–orbit coupling, so its gap with that may be too wide."]}}